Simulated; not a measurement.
{"formula": "Ba2CaIrO6", "space_group": "Fm-3m", "property": "surface energy and band edges", "of": {"face": "(1 0 0)", "terminations": ["CaIrO4, with O at 1.93 Å beneath it as cut", "O, with 2 Ba at 0.17 Å beneath it as cut"]}, "method": {"name": "r²SCAN on a slab, with HSE06 for the band edges that are marked so", "program": "dft", "known_error": "Magnets with a gap are untested, and on ten faces of other crystals ionisation energies were on average 0.8 eV too low in r²SCAN and 0.4 eV off in HSE06, and up to 1.7 and 1.1 too low."}, "notes": ["The slab was started in the crystal's magnetic order, and no other was tried at the face.", "The band edges are the crystal's own, and leave out the face's states in the gap, which either side may hold.", "The moments are sizes, for each element's outermost atoms, however deep those lie. Each is within a sphere whose radius is about 0.4 of its atom's shortest bond, so a change in that bond at the face changes the value by that alone.", "The cut breaks 22.8 Ba–O (2.96 Å), 2.9 Ca–O (2.26 Å) and 2.9 Ir–O (1.93 Å) bonds per nm², for the two new faces together.", "The slab's two sides differ, so its energy and stress are their means, and any pair of numbers is in the order of the terminations.", "The slab's atoms weren't shaken in DFT, so any distortion that orders the orbitals at the face may have been missed. In our tests with a U on six faces whose ions have a choice of orbitals, shaking lowered two surface energies, by 12 and 23%.", "The slab is bare and stoichiometric. A learned potential (PET-OMat) chose its cut and starting positions, from which r²SCAN relaxed it, with its middle held. A reconstruction may have been missed.", "The values leave out spin–orbit coupling.", "The remaining notes are on the crystal's structure and ground state.", "The magnetic orders were compared without spin–orbit coupling, which is strong on Ir, and can change which is lowest.", "r²SCAN can choose the wrong magnetic order, or give one to a crystal that really has none."], "caution": "Some of these results are doubtful; see the notes after them.", "structure": {"cell": {"a": 8.37}, "sites": [["Ba", "8c", 0.25, 0.25, 0.25], ["Ca", "4a", 0, 0, 0], ["Ir", "4b", 0.5, 0.5, 0.5], ["O", "24e", 0.2698, 0, 0]], "relaxed_in": "r²SCAN", "starting_structure": "a measured one from the Crystallography Open Database", "slab": {"atoms": 60, "thickness_A": 25.1, "surface_cell": {"a": 5.92, "b": 5.92, "gamma": 90.0}}}, "values": {"mean_surface_energy_J_per_m2": 1.14, "ionisation_energy_eV": [4.62, 3.96], "electron_affinity_eV": [4.09, 3.43], "ionisation_energy_hse06_eV": [5.63, 4.89], "electron_affinity_hse06_eV": [3.93, 3.19], "filled_surface_states_above_valence_top_eV": 0.36, "mean_tensile_surface_stress_averaged_over_directions_N_per_m": 1.1, "outer_atoms_move_out_from_slab_middle_A": [{"Ca": 0.09, "O": -0.1, "Ir": -0.22}, {"O": 0.01}], "moment_within_spheres_of_topmost_atoms_μB": [{"Ir": 0.95}, {"Ir": 1.14}], "their_moment_within_spheres_in_the_crystal_μB": [{"Ir": 1.14}, {"Ir": 1.14}]}, "ground_state": {"method": "r²SCAN", "program": "dft", "energy_above_hull_meV_per_atom": 0, "magnetic_order": "antiferromagnetic"}, "notes_on_the_results": {"notes": ["The slab has a gap of at most 0.2 eV. That may be because its faces have states of their own or charge passes between them, but also because its d or f electrons have filled other orbitals than in the crystal, so all its values are doubtful.", "The crystal itself has a stress across the face that comes to 0.4 N/m, so the surface stress may be off by about as much.", "The remaining notes are on the crystal's structure and ground state.", "Without a U, the gap in r²SCAN of a compound with moments on an open d shell can be several times too narrow."]}, "run_times": {"this_property": ["The learned potential PET-OMat, first guess at the structure, which DFT may not use (20 atoms): 11 s on 4 vCPUs (Intel Xeon).", "The learned potential PET-OMat, screening and relaxations of candidate slabs, 4 runs: from 2.4 min (at most 96 atoms, 1 face) to 7.8 min (at most 200 atoms, 2 faces) on 16 vCPUs (AMD EPYC), summing to 18 min.", "r²SCAN single point, 11 runs (spin-polarised): from 6 s (20 atoms, 5×5×5 k-mesh) to 6.3 min (100 atoms, 15 k-points, cell with vacuum) on 16 vCPUs (AMD EPYC), summing to 20 min.", "r²SCAN single point, 5 runs (spin-polarised): from 24 s (20 atoms, 120 k-points) to 4.8 min (60 atoms, 15 k-points, cell with vacuum) on 4 vCPUs, summing to 12 min.", "r²SCAN single point (100 atoms, 60 k-points, spin-polarised, cell with vacuum): 11 min on 32 vCPUs (AMD EPYC).", "r²SCAN single point (20 atoms, 840 k-points, spin-polarised): 5 s on one H100 GPU.", "r²SCAN relaxation in a fixed cell, 2 runs (40 atoms, spin-polarised, cell with vacuum): 2.4 min (16 k-points, 6 steps) and 15 min (12 k-points, 7 steps) on 4 vCPUs.", "r²SCAN relaxation in a fixed cell, 4 runs (spin-polarised, cell with vacuum): from 47 s (40 atoms, 49 k-points, 3 steps) to 4.2 min (100 atoms, 12 k-points, 5 steps) on 16 vCPUs (AMD EPYC), summing to 8.4 min.", "r²SCAN relaxation in a fixed cell (60 atoms, 12 k-points, spin-polarised, cell with vacuum, 6 steps): 7 s on one H100 GPU.", "r²SCAN single point with band energies, 3 runs (spin-polarised, cell with vacuum): from 3.0 min (60 atoms, 20 k-points, bands at 22 k-points) to 6.5 min (100 atoms, 15 k-points, bands at 18 k-points) on 16 vCPUs (AMD EPYC), summing to 14 min.", "r²SCAN single point with band energies, 2 runs (20 atoms, bands at 1 k-point, spin-polarised): 18 s (32 k-points) and 23 s (64 k-points) on 4 vCPUs (AMD EPYC).", "HSE06 single point with band energies (20 atoms, 32 k-points, bands at 2 k-points, spin-polarised): 47 s on 16 vCPUs (Intel Xeon Platinum 8375C).", "HSE06 single point, 2 runs (40 atoms, spin-polarised, cell with vacuum): 38 min (6 k-points) and 1.7 h (16 k-points) on 16 vCPUs (AMD EPYC).", "HSE06 single point, unfinished (60 atoms, 6 k-points, spin-polarised, cell with vacuum): 5.0 h on 16 vCPUs (AMD EPYC).", "Together these used 142 vCPU-hours and 13 s of an H100.", "These runs were for 4 cuts of its faces together."]}}